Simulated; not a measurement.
{"material": "amorphous SiO₂/largely crystalline HfO₂ with an oxide layer of 75% V and 25% Be", "family": "dipole layers between amorphous silica and largely crystalline hafnia", "design": {"dopant": "Be", "codopant": "V", "share": 75}, "added_cations_1e14_per_cm2": {"Be": 1.81, "V": 5.44}, "method": "Learned potentials made this structure. NEP89 quenched the two films, and PET-MAD relaxed them, and then, with every mass set to 25 u, melted the middle of the stack at 5000 K, held it at 3200 K for 4.5 ps, cooled it to 1400 K in 9 ps and then to 100 K, and relaxed it. r²SCAN at 500 eV (PAW, Γ point, dipole correction) then relaxed it for up to 12 steps, towards 0.12 eV/Å. Atoms tagged 0 stayed where the potentials put them, and those tagged 2 moved as one body. The undoped stacks' and crystalline oxides' values were calculated beforehand in the DFT code, with the same PAW files. A threshold shift is the vacuum step of a blank, which is the same stack with a layer of HfO₂, less this stack's.", "check_against_measurements": "This method missed its check: for six elements, differences between mean shifts were 0.32 V off, where 0.25 was allowed and predicting no change gives 0.44. That supports a large change's direction, and not its size. The other quantities are unchecked. No measured shift was compared for Be. No measured shift was compared for V.", "limits": "There is no silicon channel, gate metal or fixed charge, and the layer was put at the interface by hand. The potentials have no explicit long-range electrostatics. PET-MAD's energies favour large dipoles more than r²SCAN's do, so it probably exaggerates differences between layers. The slab's free faces can set its gap. The melt's height is fixed by an assumed volume for each oxide, which the added thickness mostly repeats.", "note": "This is one small glass. Its step scatters from glass to glass by 0.6 to 1.2 V, depending on the layer, so only the mean of many is a prediction. A state's shares are as the DFT code divides it among the atoms, and another division would give other shares.", "zero_of_the_shifts": "The blank only adds HfO₂ to HfO₂, which should shift nothing, yet its vacuum step lies 0.26 ± 0.05 V from that of the stack with no layer, for an unknown cause. So the zero of these shifts is unsure by about that much, and those from the blank were mostly more negative than the measured ones.", "threshold_shift_of_all_cells_V": {"mean": 0.0, "standard_error": 0.072, "cells": 127, "mean_from_the_stack_with_no_layer": 0.265}, "r2SCAN": {"vacuum_step_hafnia_less_silica_eV": -0.929, "slab_gap_eV": 1.689, "highest_filled_state_shares": {"O": 0.93, "Si": 0.0, "Hf": 0.06, "V": 0.01, "Be": 0.0}, "lowest_empty_state_shares": {"O": 0.23, "Si": 0.0, "Hf": 0.03, "V": 0.74, "Be": 0.0}, "threshold_shift_V": -0.664, "largest_force_left_eV_per_angstrom": 0.095, "dopants": {"Be": {"effective_coordination_number": 2.96, "oxygen_bond_angstrom": 1.56, "share_of_its_oxygens_on_Si": 0.17, "share_of_its_oxygens_on_Hf": 0.5}, "V": {"effective_coordination_number": 3.89, "oxygen_bond_angstrom": 1.722, "share_of_its_oxygens_on_Si": 0.21, "share_of_its_oxygens_on_Hf": 0.54}}, "Si_O_Si_bridges": 44, "oxygens_on_one_Si": 8, "O_O_bonds": 0}, "structure_from_the_learned_potentials": {"cell_angstrom": [10.5, 10.5, 29.0], "elements": "O O O Si O O Si O O Si Si Si O O Si Si O Si O Si O Si Si Si O O Si O Si O O O Si Si O O Si O O Si O O Si O O O O O O O O O O Si O Si Si O O Si O O O O O O O O Si O O O O O O O Hf Hf Hf Hf Hf Hf O Hf O Hf O O O O Hf O Hf O O O Hf O O Hf O O O O O O Hf Hf O O O O Hf Hf O O O O O O O O O O Hf O O O O O Hf Hf Hf Hf O Hf O Hf O O O O O Hf O O V V O O V Be V O O O Be O O O O V O O O O O V O", "tags": "1001000010000011101111011111001000101000010000101111001100011000011101012112222121111112122211222211221111112121212121112122212122112222121212211111111111111111111111111", "positions_angstrom": [[1.74, 9.494, 12.296], [1.394, 6.51, 7.348], [8.62, 4.161, 5.091], [0.421, 5.942, 10.566], [8.257, 10.079, 8.631], [5.277, 7.773, 5.563], [3.845, 8.242, 6.131], [9.301, 0.424, 6.529], [5.329, 8.291, 10.033], [4.896, 7.31, 8.841], [1.675, 0.043, 8.717], [8.517, 4.153, 8.219], [9.757, 8.275, 7.262], [2.667, 0.768, 7.68], [8.401, 10.305, 10.263], [7.241, 2.42, 10.965], [6.075, 2.141, 12.061], [6.628, 7.547, 6.417], [4.261, 6.098, 9.776], [2.99, 10.279, 11.636], [3.909, 2.067, 9.698], [2.932, 5.452, 13.985], [4.367, 3.67, 6.134], [5.808, 8.916, 11.436], [9.749, 9.656, 10.952], [9.643, 6.002, 11.685], [8.974, 4.725, 10.864], [10.073, 8.527, 13.362], [2.022, 5.938, 5.966], [6.277, 7.185, 7.984], [7.986, 9.334, 15.079], [3.202, 4.806, 5.999], [3.911, 0.792, 6.669], [8.727, 9.536, 7.18], [6.457, 2.628, 9.549], [3.847, 7.892, 7.735], [0.103, 9.672, 12.38], [3.892, 2.138, 5.711], [4.679, 3.568, 7.723], [0.535, 7.675, 8.069], [0.061, 2.708, 6.26], [8.064, 3.671, 11.645], [7.195, 4.681, 5.761], [7.486, 8.92, 6.349], [1.434, 8.998, 8.313], [0.747, 5.16, 5.249], [10.384, 3.35, 13.378], [3.81, 9.864, 5.888], [0.083, 7.091, 9.499], [8.424, 1.368, 10.689], [7.017, 9.88, 10.977], [3.293, 1.325, 12.159], [7.202, 4.192, 7.299], [10.064, 4.243, 5.911], [3.807, 6.062, 12.689], [3.512, 5.592, 11.15], [5.148, 2.332, 8.652], [7.341, 6.294, 5.7], [0.371, 0.977, 8.515], [3.15, 2.545, 11.036], [2.419, 10.491, 10.135], [2.702, 7.331, 5.376], [9.688, 4.899, 7.362], [8.979, 2.593, 8.336], [5.714, 4.137, 5.283], [1.948, 5.987, 10.965], [3.787, 4.004, 11.226], [8.084, 4.999, 9.53], [9.943, 1.676, 7.384], [6.47, 8.085, 12.661], [5.21, 1.019, 7.665], [4.402, 9.579, 11.936], [9.957, 0.961, 23.909], [1.652, 1.553, 19.176], [4.259, 1.605, 19.063], [1.208, 3.354, 21.893], [2.96, 4.771, 22.374], [1.208, 2.109, 23.481], [8.213, 7.353, 23.484], [10.294, 0.427, 18.747], [6.46, 4.772, 22.374], [8.194, 3.658, 19.662], [10.488, 0.764, 12.884], [8.245, 0.669, 15.986], [8.148, 6.523, 14.658], [1.235, 7.88, 19.828], [2.958, 4.174, 20.211], [8.219, 8.603, 21.902], [10.447, 7.415, 16.495], [1.209, 5.882, 22.094], [9.96, 10.018, 22.387], [1.211, 8.603, 21.901], [10.174, 5.94, 17.807], [9.947, 4.632, 20.259], [9.964, 8.65, 23.863], [2.959, 8.652, 23.857], [8.209, 2.106, 23.479], [2.957, 3.404, 23.849], [1.61, 9.42, 15.144], [10.284, 6.956, 14.637], [9.958, 3.402, 23.854], [4.708, 0.633, 22.09], [8.283, 10.213, 18.26], [3.072, 7.403, 20.177], [6.429, 9.88, 20.243], [6.516, 0.997, 16.728], [4.827, 3.517, 19.706], [7.871, 4.66, 15.809], [4.711, 5.886, 22.086], [3.112, 10.033, 20.312], [6.457, 3.403, 23.845], [9.891, 5.018, 15.748], [2.957, 10.02, 22.383], [8.136, 8.612, 19.765], [2.964, 6.209, 23.902], [9.632, 7.39, 19.193], [8.211, 0.63, 22.095], [6.611, 7.421, 19.522], [2.707, 3.835, 13.773], [1.498, 6.189, 14.06], [2.959, 0.963, 23.905], [10.354, 0.526, 16.612], [1.207, 0.631, 22.096], [4.706, 3.359, 21.891], [6.458, 10.02, 22.382], [1.519, 2.71, 11.315], [6.461, 6.209, 23.901], [4.665, 2.039, 14.54], [8.215, 3.354, 21.893], [8.212, 5.882, 22.09], [6.108, 0.567, 18.571], [4.793, 8.225, 19.679], [4.707, 2.109, 23.475], [4.712, 7.356, 23.48], [9.96, 6.208, 23.906], [9.96, 4.769, 22.379], [9.934, 9.758, 20.316], [1.211, 7.354, 23.485], [4.442, 4.283, 17.885], [6.462, 8.651, 23.854], [4.412, 7.002, 17.908], [4.71, 8.608, 21.898], [6.456, 0.963, 23.903], [1.098, 3.661, 19.568], [8.838, 2.737, 16.102], [6.736, 3.829, 14.35], [2.957, 0.344, 18.847], [4.657, 5.699, 16.926], [1.275, 6.003, 18.942], [5.794, 7.891, 15.265], [0.943, 2.264, 12.971], [3.221, 2.533, 14.376], [6.174, 2.314, 13.826], [6.433, 4.628, 20.272], [7.393, 1.239, 14.211], [3.732, 5.64, 15.397], [10.136, 3.569, 16.437], [10.434, 4.429, 10.128], [2.712, 0.561, 16.933], [1.871, 1.675, 14.557], [6.304, 5.609, 16.568], [7.088, 8.016, 14.382], [0.562, 3.857, 17.637], [6.666, 2.33, 19.324], [4.543, 9.728, 18.314], [9.658, 2.205, 19.389], [1.405, 9.494, 18.586], [1.49, 0.356, 15.798], [8.402, 4.765, 17.936]]}, "structure_after_r2SCAN": {"cell_angstrom": [10.5, 10.5, 29.0], "elements": "O O O Si O O Si O O Si Si Si O O Si Si O Si O Si O Si Si Si O O Si O Si O O O Si Si O O Si O O Si O O Si O O O O O O O O O O Si O Si Si O O Si O O O O O O O O Si O O O O O O O Hf Hf Hf Hf Hf Hf O Hf O Hf O O O O Hf O Hf O O O Hf O O Hf O O O O O O Hf Hf O O O O Hf Hf O O O O O O O O O O Hf O O O O O Hf Hf Hf Hf O Hf O Hf O O O O O Hf O O V V O O V Be V O O O Be O O O O V O O O O O V O", "tags": "1001000010000011101111011111001000101000010000101111001100011000011101012112222121111112122211222211221111112121212121112122212122112222121212211111111111111111111111111", "positions_angstrom": [[1.713, 9.466, 12.243], [1.394, 6.51, 7.348], [8.62, 4.161, 5.091], [0.411, 5.917, 10.536], [8.257, 10.079, 8.631], [5.277, 7.773, 5.563], [3.845, 8.242, 6.131], [9.301, 0.424, 6.529], [5.248, 8.314, 10.032], [4.896, 7.31, 8.841], [1.675, 0.043, 8.717], [8.517, 4.153, 8.219], [9.757, 8.275, 7.262], [2.667, 0.768, 7.68], [8.382, 10.319, 10.248], [7.211, 2.431, 10.94], [5.994, 2.154, 11.982], [6.628, 7.547, 6.417], [4.297, 6.064, 9.721], [2.954, 10.301, 11.634], [3.938, 2.024, 9.701], [2.855, 5.525, 13.839], [4.367, 3.67, 6.134], [5.766, 8.958, 11.406], [9.746, 9.673, 10.882], [9.644, 6.0, 11.676], [8.946, 4.729, 10.86], [9.99, 8.595, 13.284], [2.022, 5.938, 5.966], [6.277, 7.185, 7.984], [7.889, 9.38, 15.02], [3.202, 4.806, 5.999], [3.911, 0.792, 6.669], [8.727, 9.536, 7.18], [6.473, 2.648, 9.508], [3.847, 7.892, 7.735], [0.085, 9.706, 12.31], [3.892, 2.138, 5.711], [4.679, 3.568, 7.723], [0.535, 7.675, 8.069], [0.061, 2.708, 6.26], [8.018, 3.685, 11.627], [7.195, 4.681, 5.761], [7.486, 8.92, 6.349], [1.434, 8.998, 8.313], [0.747, 5.16, 5.249], [10.343, 3.397, 13.18], [3.81, 9.864, 5.888], [0.067, 7.083, 9.49], [8.395, 1.377, 10.694], [6.986, 9.89, 10.93], [3.202, 1.359, 12.158], [7.202, 4.192, 7.299], [10.064, 4.243, 5.911], [3.796, 6.105, 12.585], [3.521, 5.572, 11.072], [5.148, 2.332, 8.652], [7.341, 6.294, 5.7], [0.371, 0.977, 8.515], [3.15, 2.55, 10.995], [2.412, 10.51, 10.128], [2.702, 7.331, 5.376], [9.688, 4.899, 7.362], [8.979, 2.593, 8.336], [5.714, 4.137, 5.283], [1.955, 5.932, 10.856], [3.819, 3.994, 11.176], [8.072, 5.017, 9.518], [9.943, 1.676, 7.384], [6.406, 8.108, 12.618], [5.21, 1.019, 7.665], [4.393, 9.662, 11.924], [9.868, 1.166, 23.68], [1.57, 1.752, 18.954], [4.172, 1.808, 18.846], [1.119, 3.559, 21.664], [2.871, 4.976, 22.146], [1.119, 2.314, 23.252], [8.124, 7.558, 23.255], [10.232, 0.635, 18.556], [6.371, 4.978, 22.145], [8.105, 3.838, 19.472], [10.495, 0.8, 12.778], [8.181, 0.746, 15.875], [8.03, 6.579, 14.549], [1.148, 8.06, 19.605], [2.872, 4.368, 20.011], [8.13, 8.808, 21.673], [10.409, 7.488, 16.262], [1.12, 6.087, 21.865], [9.871, 10.223, 22.158], [1.122, 8.808, 21.672], [10.097, 6.07, 17.619], [9.86, 4.835, 20.023], [9.874, 8.855, 23.635], [2.87, 8.857, 23.628], [8.12, 2.312, 23.25], [2.868, 3.609, 23.62], [1.611, 9.519, 14.989], [10.191, 6.948, 14.44], [9.869, 3.608, 23.626], [4.619, 0.838, 21.862], [8.226, 10.392, 18.014], [2.979, 7.608, 19.966], [6.361, 10.088, 20.01], [6.438, 1.192, 16.539], [4.736, 3.706, 19.503], [7.788, 4.718, 15.654], [4.622, 6.091, 21.857], [3.022, 10.23, 20.096], [6.368, 3.608, 23.616], [9.814, 5.069, 15.519], [2.868, 10.225, 22.154], [8.057, 8.804, 19.532], [2.875, 6.414, 23.674], [9.54, 7.57, 18.949], [8.122, 0.835, 21.866], [6.53, 7.619, 19.333], [2.669, 3.904, 13.66], [1.415, 6.242, 13.813], [2.87, 1.168, 23.676], [10.316, 0.644, 16.426], [1.118, 0.836, 21.867], [4.617, 3.564, 21.662], [6.37, 10.226, 22.154], [1.52, 2.745, 11.174], [6.372, 6.414, 23.673], [4.584, 2.057, 14.46], [8.126, 3.559, 21.664], [8.123, 6.088, 21.862], [5.987, 0.785, 18.371], [4.707, 8.41, 19.47], [4.618, 2.314, 23.246], [4.623, 7.561, 23.252], [9.871, 6.413, 23.678], [9.872, 4.974, 22.15], [9.852, 9.943, 20.088], [1.122, 7.56, 23.256], [4.262, 4.463, 17.696], [6.373, 8.856, 23.626], [4.353, 7.19, 17.72], [4.621, 8.813, 21.67], [6.368, 1.168, 23.674], [1.028, 3.83, 19.371], [8.779, 2.814, 15.964], [6.648, 3.843, 14.216], [2.879, 0.512, 18.609], [4.554, 5.863, 16.75], [1.202, 6.187, 18.732], [5.688, 7.948, 15.207], [0.928, 2.316, 12.825], [3.163, 2.606, 14.282], [6.098, 2.314, 13.744], [6.34, 4.826, 20.045], [7.355, 1.254, 14.063], [3.586, 5.801, 15.264], [10.073, 3.667, 16.249], [10.394, 4.415, 10.112], [2.701, 0.723, 16.741], [1.793, 1.784, 14.45], [6.185, 5.648, 16.378], [6.992, 8.071, 14.333], [0.487, 3.999, 17.446], [6.573, 2.537, 19.106], [4.448, 9.918, 18.108], [9.562, 2.379, 19.221], [1.341, 9.687, 18.364], [1.446, 0.445, 15.648], [8.319, 4.902, 17.724]]}, "run_times": ["melt and quench of 2 cells with the learned potential PET-MAD, 64 runs (169 atoms): 3,076 to 5,686 s each on 4 vCPUs (AMD EPYC, Intel Xeon).", "r²SCAN relaxation, 127 runs (169 atoms): 107 to 1,197 s each on 16 vCPUs (AMD EPYC, Intel Xeon).", "HSE06 single point, 4 runs (169 atoms): 589 to 665 s each on 16 vCPUs (AMD EPYC)."]}